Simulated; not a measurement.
{"formula": "Y4Co3Ge8", "space_group": "Pmm2", "property": "plasma frequency and Fermi velocity", "method": {"name": "r²SCAN", "program": "The DFT code and BoltzTraP2 26.3.1", "known_error": "In our tests on 28 metals, its plasma frequencies missed the measured ones by 13% in the median and were mostly too high, most of all in the magnets Fe and FeSn, at 1.7 and 2.6 times the measured."}, "notes": ["BoltzTraP2 interpolated the bands from 924 irreducible k-points. The sums over the Fermi surface are at 300 K, without spin–orbit coupling. The plasma frequency is Drude's, unscreened. All electrons are taken to have one mean free path λ, which isn't calculated. Correlations that make electrons heavier are left out.", "The remaining notes are on the crystal's structure and ground state.", "r²SCAN puts the magnetic metals Cr, Fe and Co too low in energy beside many of their compounds, so one that has been made can seem unstable, most of all where that element is among its competing phases."], "structure": {"cell": {"a": 4.085, "b": 4.137, "c": 16.211}, "sites": [["Y", "1a", 0, 0, 0], ["Y", "1b", 0, 0.5, 0.4975], ["Y", "1c", 0.5, 0, 0.7842], ["Y", "1d", 0.5, 0.5, 0.2816], ["Co", "1a", 0, 0, 0.1996], ["Co", "1b", 0, 0.5, 0.7112], ["Co", "1c", 0.5, 0, 0.5704], ["Ge", "1a", 0, 0, 0.3393], ["Ge", "1a", 0, 0, 0.6413], ["Ge", "1b", 0, 0.5, 0.1335], ["Ge", "1b", 0, 0.5, 0.8501], ["Ge", "1c", 0.5, 0, 0.1344], ["Ge", "1c", 0.5, 0, 0.4319], ["Ge", "1d", 0.5, 0.5, 0.6408], ["Ge", "1d", 0.5, 0.5, 0.9485]], "relaxed_in": "r²SCAN", "starting_structure": "a guess, made by putting other elements into another crystal's structure, and relaxing or resizing it with learned potentials"}, "values": {"plasma_frequency_eV": 3.79, "rms_fermi_velocity_1e5_m_per_s": 4.6, "resistivity_times_mean_free_path_1e-16_ohm_m2": 16.6, "lowest_plasma_frequency_eV": 1.5, "highest_plasma_frequency_eV": 4.79, "resistivity_times_mean_free_path_along_best_axis_1e-16_ohm_m2": 10.6, "resistivity_times_mean_free_path_along_worst_axis_1e-16_ohm_m2": 90.7}, "ground_state": {"method": "r²SCAN", "program": "dft", "energy_above_hull_meV_per_atom": 12, "magnetic_order": "none"}, "notes_on_the_results": {"notes": ["The plasma frequency is 4.79 eV along a, 4.24 along b and 1.50 along c, with a root mean square of 3.79. On their own k-mesh, these sums have 0.48 states per eV and atom at the Fermi level.", "The resistivity times λ is 10.6 × 10⁻¹⁶ Ω m² along a, 13.2 along b and 90.7 along c, with a harmonic mean of 16.6."]}, "run_times": {"this_property": ["r²SCAN single point with band energies, 7 runs (15 atoms, 160 k-points): from 21 s (bands at 66 k-points) to 79 s (bands at 924 k-points) on 16 vCPUs (AMD EPYC), summing to 5.7 min.", "BoltzTraP2, band interpolation and Boltzmann transport, 4 runs (15 atoms): from 3 s (8 bands, 156 irreducible k-points) to 6 s (9 bands, 924 irreducible k-points) on 4 vCPUs (AMD EPYC), summing to 16 s.", "Together these used 91 vCPU-minutes."]}}